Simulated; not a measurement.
{"formula": "Pd6Ge2Si", "space_group": "P-62m", "property": "Bader charges", "method": {"name": "r²SCAN, with Bader's analysis of the density", "program": "our DFT code", "known_error": "In our tests on over 100 crystals, our DFT code's and VASP's mean charges of an element differed by 0.01 e in the median, and by about 0.3 e at most, in perchlorates, where our DFT code's match a calculation with all the electrons."}, "notes": ["Sites are numbered by element in the order of the structure's list, and are given only where an element's atoms differ by 0.05 e or more.", "A Bader charge is not an oxidation state: in a salt it's usually smaller, and in an alloy it also counts how the atoms share the space.", "Our own script averages the atoms' charges, and gives any maximum of the density on a bond between two like atoms of a non-metal or metalloid to those atoms.", "Electrons between the atoms, as in an electride, count as an atom's unless the density has a maximum there."], "values": {"mean_charges_e": {"Pd": -0.28, "Ge": 0.41, "Si": 0.87}, "charges_of_unlike_sites_e": {"Pd1": -0.38, "Pd2": -0.18}, "mean_basin_volumes_Å3": {"Pd": 15.9, "Ge": 13.4, "Si": 9.8}}, "structure": {"cell": {"a": 6.614, "c": 3.489}, "sites": [["Pd", "3f", 0.2578, 0, 0], ["Pd", "3g", 0.6094, 0, 0.5], ["Ge", "2c", "1/3", "2/3", 0], ["Si", "1b", 0, 0, 0.5]], "relaxed_in": "r²SCAN", "starting_structure": "a calculated one from the Open Quantum Materials Database"}, "ground_state": {"method": "r²SCAN", "program": "our DFT code", "energy_above_hull_meV_per_atom": 0, "magnetic_order": "none"}, "run_times": {"this_property": ["Our DFT code, r²SCAN single point with Bader charges (9 atoms, 896 k-points): 42 s on 4 vCPUs (AMD EPYC)."]}}